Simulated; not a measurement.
{"material": "amorphous Si₀.₇Al₀.₃N₁.₂₃ on GaN", "family": "amorphous insulators on GaN and silicon carbide", "design": {"channel": "GaN", "host": "Si", "guest": "Al", "share": 0.3, "nitrogen": 1}, "what": "one cell of amorphous Si₀.₇Al₀.₃N₁.₂₃", "formula": "Al18N74Si42", "method": "Quenched from the melt with the learned potential PET-MAD, which also gave the vibrations, and relaxed with its cell in r²SCAN (our DFT code). The gap with vibrations is from one snapshot, so its difference from the gap at rest is noisy. A gap is at Γ. It passes over one filled level for every 20 anions, and up to as many empty ones that are spread over fewer than ten atoms. The optical permittivity is from r²SCAN in VASP.", "check_against_measurements": {"summary": "Barriers for holes were compared with 18 photoemission values from three groups, mostly of simple oxides on GaN. A change of insulator within one group's values was 0.63 eV off, against 1.03 eV for predicting no change, but among the metal oxides alone it was hardly better than predicting no change. Barriers for electrons failed the same check (1.6 eV off, no better than no change), and oxynitrides, the interface's own dipole and the other properties are unchecked.", "properties": {"barrier for holes": {"bar": "missed, with an error in a change of 0.63 eV, where 0.5 was allowed and predicting no change gives 1.03", "least_change_taken_as_resolved": "0.65 eV"}}, "failed": {"barrier for electrons": "an error in a change of 1.63 eV, against a bar of 0.50 and 1.60 for predicting no change"}}, "known_limit": "Against 12 measured cases on GaN and SiC, ten of this method's conduction edges were within about 0.8 eV, as often high as low. MgO's was about 3 eV too low, and that of an oxide of Al and Ti 1.5 eV too high. So a change in the barrier for electrons between insulators was no better than predicting none.", "caveats": ["By our own rule, a cell is partly crystallised if its cations' strongest Bragg peak is over half a perfect crystal's. Glassy ones have 0.15 to 0.4 of it, and some lie between.", "The hybrid's gaps of these glasses can miss those of real films by about 2 eV either way. Silica's is 9.9 eV against a measured 8.9 (Afanas'ev and Stesmans, 2000), and MgO's barriers on GaN are 2.3 eV for holes and 0.1 for electrons, against a measured 1.2 and 2.8 (Supardan and colleagues, 2019)."], "quench_ps": 13.8, "partly_crystallised": false, "density_g_cm3": 2.882, "optical_permittivity_zz": 3.995, "gap_ev": {"r2scan": 3.329, "hse06": 4.185, "dielectric_dependent_pbe0": 4.933, "dielectric_dependent_pbe0_with_vibrations": 4.499}, "cations": {"Al": {"anions_around": 3.944, "median_bond_angstrom": 1.89}, "Si": {"anions_around": 3.952, "median_bond_angstrom": 1.735}}, "largest_force_left_ev_angstrom": 0.035, "structure_from_learned_potential": {"lattice_angstrom": [[11.566, 0.0, 0.0], [0.0, 11.566, 0.0], [0.0, 0.0, 11.566]], "sites_fractional": [["Si", 0.8306, 0.8939, 0.7553], ["N", 0.2697, 0.1409, 0.8217], ["N", 0.0055, 0.0083, 0.2936], ["Si", 0.432, 0.2453, 0.104], ["Si", 0.7911, 0.3363, 0.6318], ["N", 0.7418, 0.572, 0.8108], ["N", 0.0353, 0.2249, 0.8844], ["N", 0.1924, 0.0215, 0.1285], ["N", 0.9089, 0.7242, 0.9271], ["N", 0.6044, 0.1309, 0.5798], ["Si", 0.9774, 0.8859, 0.3763], ["N", 0.4026, 0.8028, 0.4808], ["Si", 0.852, 0.0201, 0.9925], ["Al", 0.5361, 0.2703, 0.5563], ["Al", 0.3711, 0.4509, 0.9212], ["N", 0.7384, 0.1232, 0.0157], ["Si", 0.4648, 0.6273, 0.7279], ["Si", 0.3723, 0.2469, 0.8278], ["Si", 0.5434, 0.7603, 0.5142], ["N", 0.6691, 0.5352, 0.2216], ["Si", 0.2767, 0.7492, 0.8825], ["Si", 0.3775, 0.5071, 0.1799], ["N", 0.5012, 0.9667, 0.6964], ["N", 0.2314, 0.7049, 0.1712], ["Si", 0.0934, 0.0664, 0.4117], ["Si", 0.1742, 0.741, 0.2995], ["N", 0.5924, 0.1323, 0.8523], ["Si", 0.7678, 0.6997, 0.8902], ["Si", 0.9408, 0.4673, 0.4252], ["N", 0.3254, 0.6747, 0.7601], ["Al", 0.1567, 0.2626, 0.7952], ["N", 0.2224, 0.6509, 0.4086], ["N", 0.5229, 0.1232, 0.1001], ["N", 0.4219, 0.8793, 0.2193], ["N", 0.4687, 0.381, 0.1743], ["Si", 0.516, 0.9823, 0.1651], ["N", 0.0922, 0.0173, 0.7126], ["Si", 0.376, 0.8975, 0.3617], ["N", 0.4136, 0.2936, 0.9652], ["N", 0.9236, 0.3965, 0.5618], ["N", 0.657, 0.9842, 0.2403], ["Si", 0.9802, 0.2476, 0.5665], ["N", 0.8509, 0.1705, 0.2386], ["N", 0.6852, 0.6438, 0.0042], ["N", 0.6862, 0.3013, 0.2161], ["N", 0.7792, 0.3378, 0.781], ["N", 0.4632, 0.5186, 0.6195], ["N", 0.8779, 0.6682, 0.169], ["Si", 0.9275, 0.7831, 0.0617], ["Al", 0.0711, 0.4385, 0.6365], ["Si", 0.1905, 0.6042, 0.0624], ["N", 0.6777, 0.4064, 0.9688], ["N", 0.555, 0.7355, 0.6635], ["Si", 0.5789, 0.6411, 0.2861], ["Si", 0.0619, 0.8956, 0.6309], ["Si", 0.2069, 0.508, 0.4225], ["N", 0.456, 0.2429, 0.7029], ["Al", 0.0169, 0.2243, 0.0423], ["Al", 0.5221, 0.9964, 0.5304], ["Si", 0.4252, 0.3652, 0.3319], ["N", 0.9987, 0.1778, 0.4391], ["N", 0.9407, 0.8202, 0.6762], ["N", 0.3514, 0.7874, 0.0055], ["Si", 0.6273, 0.5398, 0.9086], ["N", 0.8185, 0.8889, 0.0706], ["N", 0.7165, 0.8182, 0.8237], ["N", 0.6668, 0.384, 0.547], ["Al", 0.1974, 0.6376, 0.6705], ["Al", 0.978, 0.1109, 0.7924], ["N", 0.533, 0.4457, 0.3839], ["N", 0.3538, 0.1944, 0.2206], ["N", 0.911, 0.3462, 0.0997], ["Al", 0.3406, 0.4173, 0.6522], ["Al", 0.1358, 0.3957, 0.2312], ["N", 0.5822, 0.9269, 0.0392], ["Al", 0.698, 0.2516, 0.8937], ["Si", 0.6176, 0.8673, 0.7166], ["N", 0.7336, 0.9447, 0.6584], ["N", 0.9422, 0.49, 0.9174], ["N", 0.0333, 0.7641, 0.3179], ["N", 0.6099, 0.8804, 0.4619], ["N", 0.8531, 0.1945, 0.6252], ["N", 0.2196, 0.4908, 0.574], ["Si", 0.9708, 0.4676, 0.0561], ["Si", 0.3754, 0.7511, 0.1436], ["N", 0.0527, 0.8535, 0.0852], ["Si", 0.209, 0.0128, 0.7998], ["N", 0.3107, 0.5171, 0.0521], ["Si", 0.5651, 0.5079, 0.5124], ["Al", 0.2082, 0.8889, 0.0343], ["N", 0.0811, 0.4444, 0.3772], ["Si", 0.2559, 0.774, 0.4858], ["Si", 0.8096, 0.4523, 0.8653], ["Si", 0.6036, 0.0635, 0.9813], ["N", 0.4154, 0.2646, 0.4399], ["Si", 0.0468, 0.9899, 0.1425], ["N", 0.2871, 0.3754, 0.7983], ["N", 0.0891, 0.5125, 0.1218], ["Al", 0.6251, 0.4111, 0.1252], ["Al", 0.7561, 0.0762, 0.577], ["N", 0.8463, 0.4056, 0.3354], ["Al", 0.6866, 0.4089, 0.3437], ["Si", 0.2135, 0.1477, 0.2017], ["Al", 0.0173, 0.6262, 0.8607], ["N", 0.4245, 0.0282, 0.4079], ["N", 0.1588, 0.6604, 0.9298], ["N", 0.4488, 0.6353, 0.2119], ["N", 0.2962, 0.4459, 0.3022], ["Si", 0.9018, 0.699, 0.3225], ["Si", 0.3561, 0.149, 0.3687], ["N", 0.0425, 0.951, 0.4939], ["Si", 0.7201, 0.9234, 0.3771], ["N", 0.8782, 0.0012, 0.8477], ["N", 0.838, 0.8305, 0.3638], ["N", 0.7915, 0.0417, 0.4283], ["N", 0.657, 0.7528, 0.213], ["N", 0.2209, 0.8893, 0.8683], ["Si", 0.8399, 0.3125, 0.2225], ["N", 0.0439, 0.5862, 0.7026], ["N", 0.2121, 0.1236, 0.3564], ["N", 0.1596, 0.78, 0.5991], ["Al", 0.9644, 0.6819, 0.596], ["N", 0.2324, 0.8634, 0.3643], ["N", 0.9664, 0.0762, 0.0602], ["Al", 0.7052, 0.1423, 0.1816], ["Si", 0.8956, 0.1098, 0.3551], ["Si", 0.7327, 0.6436, 0.1426], ["N", 0.4932, 0.5474, 0.8566], ["N", 0.0942, 0.2813, 0.6511], ["Si", 0.5377, 0.1105, 0.7168], ["Si", 0.6875, 0.8748, 0.1337], ["N", 0.1294, 0.2567, 0.1556], ["N", 0.5928, 0.6419, 0.4399], ["N", 0.9116, 0.613, 0.4504]]}, "structure_after_r2scan": {"lattice_angstrom": [[12.069, -0.188, 0.151], [-0.188, 11.609, 0.017], [0.151, 0.017, 11.114]], "sites_fractional": [["Si", 0.8283, 0.8992, 0.7439], ["N", 0.2738, 0.1362, 0.8137], ["N", 0.9985, 0.0113, 0.2921], ["Si", 0.4335, 0.2388, 0.1029], ["Si", 0.7957, 0.36, 0.6246], ["N", 0.7421, 0.5719, 0.8059], ["N", 0.0553, 0.2242, 0.8906], ["N", 0.1751, 0.016, 0.1188], ["N", 0.9031, 0.7272, 0.9205], ["N", 0.599, 0.1377, 0.5609], ["Si", 0.9744, 0.8901, 0.3832], ["N", 0.3999, 0.8007, 0.4779], ["Si", 0.8413, 0.0193, 0.9903], ["Al", 0.5079, 0.2621, 0.5394], ["Al", 0.3757, 0.4446, 0.9255], ["N", 0.7405, 0.124, 0.0173], ["Si", 0.4687, 0.6273, 0.7358], ["Si", 0.3724, 0.2452, 0.8208], ["Si", 0.5329, 0.7578, 0.5138], ["N", 0.6595, 0.5339, 0.2341], ["Si", 0.2934, 0.7405, 0.8815], ["Si", 0.3763, 0.5014, 0.185], ["N", 0.5108, 0.9693, 0.6941], ["N", 0.2304, 0.7296, 0.1518], ["Si", 0.0867, 0.0721, 0.4135], ["Si", 0.1703, 0.7523, 0.2953], ["N", 0.6066, 0.137, 0.8463], ["Si", 0.7676, 0.7005, 0.8839], ["Si", 0.9464, 0.4732, 0.4218], ["N", 0.3272, 0.6581, 0.754], ["Al", 0.1618, 0.2551, 0.7822], ["N", 0.2156, 0.6574, 0.4015], ["N", 0.5301, 0.1266, 0.1053], ["N", 0.4255, 0.8744, 0.2081], ["N", 0.4664, 0.3766, 0.1846], ["Si", 0.5201, 0.9841, 0.1684], ["N", 0.1013, 0.9956, 0.7445], ["Si", 0.3764, 0.893, 0.354], ["N", 0.4158, 0.2898, 0.9627], ["N", 0.9332, 0.4085, 0.5634], ["N", 0.6571, 0.9832, 0.2427], ["Si", 0.971, 0.2563, 0.566], ["N", 0.852, 0.1718, 0.2339], ["N", 0.6876, 0.6432, 0.0055], ["N", 0.6913, 0.3006, 0.2269], ["N", 0.7888, 0.3444, 0.7804], ["N", 0.4666, 0.5187, 0.6267], ["N", 0.8686, 0.6714, 0.1718], ["Si", 0.9122, 0.7843, 0.06], ["Al", 0.0699, 0.4429, 0.6383], ["Si", 0.1936, 0.6018, 0.0573], ["N", 0.6787, 0.4067, 0.9741], ["N", 0.5514, 0.7388, 0.6679], ["Si", 0.5701, 0.6442, 0.2842], ["Si", 0.0658, 0.8919, 0.639], ["Si", 0.2057, 0.5143, 0.4223], ["N", 0.4608, 0.2333, 0.7004], ["Al", 0.0169, 0.2268, 0.0474], ["Al", 0.5234, 0.9966, 0.52], ["Si", 0.4215, 0.3637, 0.3467], ["N", 0.9966, 0.1798, 0.438], ["N", 0.9376, 0.821, 0.6697], ["N", 0.3908, 0.7376, 0.9831], ["Si", 0.6293, 0.537, 0.9102], ["N", 0.8107, 0.8898, 0.071], ["N", 0.7196, 0.8165, 0.8142], ["N", 0.6997, 0.4365, 0.547], ["Al", 0.1904, 0.6451, 0.6755], ["Al", 0.0084, 0.0795, 0.8544], ["N", 0.5395, 0.3987, 0.4239], ["N", 0.3429, 0.1769, 0.2031], ["N", 0.9171, 0.3451, 0.0977], ["Al", 0.331, 0.4546, 0.6621], ["Al", 0.1255, 0.3923, 0.2271], ["N", 0.5847, 0.9311, 0.035], ["Al", 0.7074, 0.2547, 0.891], ["Si", 0.621, 0.8721, 0.713], ["N", 0.7325, 0.9571, 0.6549], ["N", 0.9383, 0.4999, 0.9161], ["N", 0.033, 0.7721, 0.3183], ["N", 0.6073, 0.8754, 0.46], ["N", 0.8325, 0.2207, 0.5935], ["N", 0.214, 0.503, 0.5783], ["Si", 0.9743, 0.4676, 0.0525], ["Si", 0.3854, 0.7465, 0.1287], ["N", 0.0337, 0.852, 0.0822], ["Si", 0.2252, 0.0016, 0.8117], ["N", 0.3019, 0.5061, 0.0598], ["Si", 0.5738, 0.5055, 0.526], ["Al", 0.1847, 0.8691, 0.0469], ["N", 0.0837, 0.4518, 0.3745], ["Si", 0.2567, 0.7776, 0.4867], ["Si", 0.81, 0.4595, 0.8669], ["Si", 0.609, 0.0688, 0.9799], ["N", 0.389, 0.2505, 0.4362], ["Si", 0.0354, 0.9892, 0.1359], ["N", 0.2921, 0.3699, 0.7959], ["N", 0.0883, 0.5142, 0.1191], ["Al", 0.6232, 0.4054, 0.1378], ["Al", 0.7469, 0.0923, 0.5698], ["N", 0.852, 0.4117, 0.3324], ["Al", 0.6985, 0.4102, 0.3664], ["Si", 0.2056, 0.1403, 0.1943], ["Al", 0.0155, 0.6358, 0.8619], ["N", 0.4268, 0.0256, 0.3928], ["N", 0.1609, 0.6631, 0.924], ["N", 0.4445, 0.6321, 0.2109], ["N", 0.3058, 0.45, 0.3189], ["Si", 0.9038, 0.7037, 0.3232], ["Si", 0.3452, 0.1369, 0.3568], ["N", 0.0456, 0.9547, 0.5003], ["Si", 0.7235, 0.9179, 0.3798], ["N", 0.8767, 0.0002, 0.8429], ["N", 0.8402, 0.83, 0.3688], ["N", 0.7942, 0.0372, 0.4262], ["N", 0.6536, 0.7523, 0.2147], ["N", 0.2501, 0.8835, 0.8898], ["Si", 0.8391, 0.3137, 0.2229], ["N", 0.041, 0.5935, 0.7007], ["N", 0.2071, 0.1113, 0.3531], ["N", 0.1712, 0.7912, 0.6106], ["Al", 0.9503, 0.6772, 0.5993], ["N", 0.2369, 0.8672, 0.3628], ["N", 0.9645, 0.0728, 0.0418], ["Al", 0.7072, 0.1423, 0.1889], ["Si", 0.8956, 0.1106, 0.3535], ["Si", 0.7292, 0.6417, 0.1494], ["N", 0.4984, 0.5422, 0.8646], ["N", 0.0882, 0.2858, 0.6452], ["Si", 0.5435, 0.1144, 0.7121], ["Si", 0.6812, 0.8754, 0.1309], ["N", 0.1237, 0.2505, 0.1626], ["N", 0.5724, 0.635, 0.4389], ["N", 0.9127, 0.6149, 0.4488]]}, "run_times": ["r²SCAN and HSE06 on the channel's crystal in our DFT code (4 atoms): 11 s on 16 vCPUs (Intel Xeon).", "melt, quench and vibrations of the glass with PET-MAD, 6 runs (134 atoms): 1,958 to 2,978 s each on 4 vCPUs (AMD EPYC, Intel Xeon).", "r²SCAN relaxation of the glass in our DFT code, 6 runs (134 atoms): 81 to 222 s each on 16 vCPUs (AMD EPYC, Intel Xeon).", "levels of the glass in our DFT code, once with HSE06 and twice with dielectric-dependent PBE0, 6 runs (134 atoms): 205 to 304 s each on 16 vCPUs (AMD EPYC).", "melt and quench of the insulator on the channel with PET-MAD, 10 runs (317 atoms): 1,089 to 10,343 s each on 16 vCPUs (AMD EPYC, Intel Xeon).", "r²SCAN relaxation of the stack in our DFT code, 10 runs (407 atoms): 292 to 1,102 s each on 16 vCPUs (AMD EPYC, Intel Xeon)."]}